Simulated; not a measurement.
{"subject": "Segregation of Cu to the coincidence interface of Mo(110) with Si-terminated 3C-SiC(111)", "series": ["Guests at the coincidence interface of Mo(110) with Si-terminated 3C-SiC(111), in which the guest changes", "Cu at the interfaces of Mo (bcc), in which the other material or the faces that meet changes"], "method": "Plane-wave PAW r²SCAN, at a cutoff of 450 eV, with no spin–orbit coupling, zero-point energy or entropy. The periodic cell has 150 sites and one guest for every 0.84 nm² of the interface, 8.2 Å from its images. Its size is fixed, and its second interface, whose atoms are held, is 13.0 Å away across the Mo. The learned potential PET-MAD proposed forms at the interface from 26 starts. r²SCAN relaxed 9 of those forms, mostly the likeliest to be lowest. The perfect crystal, in a cell of 128 sites, was searched likewise. The starts had the guest both on sites and in holes, and an atom that it replaces goes to the perfect crystal. A guest beside a vacancy wasn't tried, and a large one may lie lower there. Nor was it tried on the sites of the SiC or inside that, where it may lie lower. Relaxations ran to 0.015 eV/Å, looser than the program's default, on 5 k-points with a Gaussian smearing of 0.25 eV. Each energy is a single point on 30 k-points, at a smearing of 0.15 eV, with a search for lower electronic states, extrapolated to no smearing. In those the program solves a few k-points and interpolates to the rest, which isn't its default, and the search's trials take a coarser mesh. The other cells' meshes are about as dense. The other methods are such single points on r²SCAN's lowest structures, scaled to their own volume of Mo: PBEsol (390 eV, lengths × 0.9932) and RPBE (390 eV, lengths × 1.008). Neighbours are an element's atoms up to 1.25 times as far as its nearest. A segregation energy is a form's energy less that of the guest's lowest form in the perfect crystal, so a negative one means that the interface binds it. Whether the guest would dissolve or precipitate isn't tested.", "known_errors": "In our tests on 6 cases at interfaces, twice the area moved the lowest segregation energy by 0.04 eV on average (8% of the mean size, and at most 0.11 eV), and the change in the work of separation by 0.07 eV on average (8% of the mean size, and at most 0.18 eV). Harder searches on other potentials found a form over 0.05 eV lower, in the bulk or at the interface, in none of 20 random cases, and on the faces in 4 of 20. None of those tests had a compound wire or SiO2. ", "lab_check": "Too few measurements could be compared to pass or fail our segregation energies at interfaces. Against the only one, a loosely measured enthalpy at Al's interface with Al₂O₃, r²SCAN bound the guest too weakly, by 57% of the measured size.", "clean_interface": {"method": "r²SCAN", "surface_cells_of_wire_and_partner": [6, 5], "angle_between_their_shortest_lattice_vectors_deg": 19.5, "wire_strain_percent": 0, "partner_principal_strains_percent": [2.3, 0.2], "wire_thickness_A": 13.0, "partner_thickness_A": 10.2, "wire_atoms_in_a_full_layer": 12, "wire_atoms_added_at_the_interface": -2, "wires_outer_layers": [{"atoms": 10, "spacing_from_the_partners_first_layer_A": 1.9}], "pairs_across_the_interface": {"Mo-C": {"shortest_A": 2.52, "within_2.76_A": {"pairs_per_nm2": 11.9, "mean_A": 2.53}}, "Mo-Si": {"shortest_A": 2.52, "within_3.18_A": {"pairs_per_nm2": 35.6, "mean_A": 2.62}}}, "work_of_separation_J_m2": 4.15, "parted_face": "The faces keep the interface's own arrangement or number of atoms, so they aren't both perfect.", "work_of_adhesion_against_a_perfect_face_J_m2": 3.71, "work_of_parting_one_layer_within_the_wire_J_m2": 5.89, "found_by": "learned potentials' searches over translations and the number of the wire's atoms, with the lowest forms relaxed in r²SCAN. The orientation and termination were chosen, and the interface was kept sharp."}, "in_the_perfect_crystal": [{"form": "in place of Mo", "r²SCAN": {"site_without_the_guest": {"neighbours": "14 Mo at a mean 2.91 Å", "Voronoi_volume_A3": 15.6}, "guest_to_neighbours_A": {"Mo": [2.74, 2.75, 2.75, 2.75, 2.75, 2.75, 2.75, 2.75, 3.1, 3.1, 3.1, 3.1, 3.1, 3.1]}, "guest_Voronoi_volume_A3": 15.7, "largest_move_of_the_host_A": 0.05, "guest_Bader_charge_e": -0.36, "guest_Hirshfeld_moment_muB": 0.0}, "PBEsol": {"guest_Hirshfeld_moment_muB": 0.0}, "RPBE": {"guest_Hirshfeld_moment_muB": 0.0}}], "at_the_interface": [{"form": "in place of Mo, 0.9 Å from the plane", "such_places_per_nm2": 2.37, "r²SCAN": {"site_without_the_guest": {"neighbours": "5 Mo at a mean 2.85 Å, 3 Si at a mean 2.63 Å and 1 C at a mean 2.53 Å", "Voronoi_volume_A3": 16.7}, "guest_to_neighbours_A": {"Mo": [2.5, 2.63, 2.78, 2.86, 3.05], "Si": [2.51, 2.51, 2.94], "C": [2.65]}, "guest_Voronoi_volume_A3": 16.7, "largest_move_of_the_host_A": 0.08, "guest_Bader_charge_e": -0.18, "guest_Hirshfeld_moment_muB": 0.0, "segregation_energy_eV": -0.48}, "PBEsol": {"guest_Hirshfeld_moment_muB": 0.0}, "RPBE": {"guest_Hirshfeld_moment_muB": 0.0}}, {"form": "in place of Mo, 1.1 Å from the plane", "such_places_per_nm2": 2.37, "r²SCAN": {"site_without_the_guest": {"neighbours": "3 Mo at a mean 2.71 Å, 1 C at a mean 2.53 Å and 3 Si at a mean 2.62 Å", "Voronoi_volume_A3": 16.5}, "guest_off_that_site_A": 0.86, "guest_to_neighbours_A": {"Si": [2.45, 2.6], "Mo": [2.5, 2.64, 2.67, 2.74, 2.97, 3.04, 3.04], "C": [2.81]}, "guest_Voronoi_volume_A3": 16.3, "largest_move_of_the_host_A": 0.15, "guest_Bader_charge_e": -0.28, "guest_Hirshfeld_moment_muB": 0.0, "segregation_energy_eV": -0.46}}, {"form": "in place of Mo, 1.0 Å from the plane", "such_places_per_nm2": 2.37, "r²SCAN": {"site_without_the_guest": {"neighbours": "6 Mo at a mean 2.93 Å, 1 C at a mean 2.54 Å and 3 Si at a mean 2.63 Å", "Voronoi_volume_A3": 16.4}, "guest_off_that_site_A": 0.47, "guest_to_neighbours_A": {"Si": [2.41, 2.91], "Mo": [2.49, 2.65, 2.7, 2.73, 2.91, 3.0, 3.06], "C": [2.88]}, "guest_Voronoi_volume_A3": 16.3, "largest_move_of_the_host_A": 0.22, "guest_Bader_charge_e": -0.28, "guest_Hirshfeld_moment_muB": 0.0, "segregation_energy_eV": -0.42}}, {"form": "in place of Mo, 1.1 Å from the plane (the roomiest site)", "such_places_per_nm2": 2.37, "r²SCAN": {"site_without_the_guest": {"neighbours": "1 C at a mean 2.52 Å, 3 Si at a mean 2.62 Å and 8 Mo at a mean 3.00 Å", "Voronoi_volume_A3": 16.7}, "guest_off_that_site_A": 0.65, "guest_to_neighbours_A": {"Si": [2.34, 2.9], "Mo": [2.55, 2.63, 2.65, 2.79, 2.86, 2.88], "C": [2.82]}, "guest_Voronoi_volume_A3": 16.4, "largest_move_of_the_host_A": 0.16, "guest_Bader_charge_e": -0.29, "guest_Hirshfeld_moment_muB": 0.0, "segregation_energy_eV": -0.4}}, {"form": "in place of Mo, 3.2 Å from the plane", "such_places_per_nm2": 2.37, "r²SCAN": {"site_without_the_guest": {"neighbours": "7 Mo at a mean 2.69 Å", "Voronoi_volume_A3": 16.3}, "guest_to_neighbours_A": {"Mo": [2.51, 2.55, 2.58, 2.68, 2.71, 2.74, 2.74, 2.89, 2.97, 3.07, 3.13]}, "guest_Voronoi_volume_A3": 15.3, "largest_move_of_the_host_A": 0.15, "guest_Bader_charge_e": -0.53, "guest_Hirshfeld_moment_muB": 0.0, "segregation_energy_eV": -0.36}}, {"form": "in place of Mo, 0.9 Å from the plane", "such_places_per_nm2": 2.37, "r²SCAN": {"site_without_the_guest": {"neighbours": "1 C at a mean 2.52 Å, 3 Si at a mean 2.63 Å and 8 Mo at a mean 2.99 Å", "Voronoi_volume_A3": 16.7}, "guest_off_that_site_A": 0.38, "guest_to_neighbours_A": {"Si": [2.46, 2.85, 2.99], "Mo": [2.56, 2.68, 2.74, 2.95, 2.98, 2.98, 3.04, 3.15], "C": [2.83]}, "guest_Voronoi_volume_A3": 16.7, "largest_move_of_the_host_A": 0.12, "guest_Bader_charge_e": -0.22, "guest_Hirshfeld_moment_muB": 0.0, "segregation_energy_eV": -0.21}}, {"form": "in place of Mo, 3.2 Å from the plane (the tightest site)", "such_places_per_nm2": 2.37, "r²SCAN": {"site_without_the_guest": {"neighbours": "13 Mo at a mean 2.90 Å", "Voronoi_volume_A3": 15.9}, "guest_to_neighbours_A": {"Mo": [2.61, 2.64, 2.65, 2.65, 2.72, 2.79, 2.79, 2.9, 3.02, 3.02, 3.05, 3.2]}, "guest_Voronoi_volume_A3": 15.6, "largest_move_of_the_host_A": 0.09, "guest_Bader_charge_e": -0.42, "guest_Hirshfeld_moment_muB": 0.0, "segregation_energy_eV": -0.13}}], "lowest_form": {"segregation_energy_eV": {"r²SCAN": -0.48, "PBEsol": -0.4, "RPBE": -0.45}, "agreement": "The methods agree on the sign. In r²SCAN, PBEsol and RPBE the interface binds the guest. They span 0.08 eV, or 17% of the largest."}, "cohesion": {"method": "The cell is parted between its two materials by 13 Å of vacuum, with a dipole correction, and relaxed. The change in the work of separation is the guest's energy on the faces less that in its lowest form at the interface (Rice and Wang's measure), so a positive one strengthens it and a negative one embrittles it. This is ideal brittle parting, with no plasticity, and it matters only as far as the guest gathers there. r²SCAN relaxed 8 of the potential's forms on the faces. Some places that would also draw an added Mo atom out of the perfect crystal aren't counted for an added guest. The two materials stay joined at the cell's second interface.", "lab_check": "This sort missed its lab check, of the sign of a guest's effect on adhesion. With the guest in the lowest form that counted on either face, r²SCAN (in some cases r²SCAN+rVV10) had the right sign in 12 of 13 cases where it lowers a measured adhesion, and in 6 of 11 where it raises one (3 of 11 before we found values on oxides' faces unsound, and stopped counting them). With the guest kept on the wire's face those were 9 of 13 and 9 of 11. Most of the measurements are loose, and a bare face can be far more reactive than a real one.", "doubts": ["Some of these results are doubtful; see the notes after them."], "with_the_guest_on_the_face_of_the_wire": {"form": "in place of Mo, in the outermost plane of the face of Mo", "r²SCAN": {"site_without_the_guest": {"neighbours": "9 Mo at a mean 2.83 Å"}, "guest_to_neighbours_A": {"Mo": [2.59, 2.63, 2.75, 2.79, 2.81, 2.87, 2.95, 2.98, 2.98]}, "largest_move_of_the_host_A": 0.1, "guest_Bader_charge_e": -0.54, "guest_Hirshfeld_moment_muB": 0.0, "change_in_work_function_eV": -0.08, "segregation_energy_eV": -1.25}, "PBEsol": {"guest_Hirshfeld_moment_muB": 0.0}, "RPBE": {"guest_Hirshfeld_moment_muB": 0.0}, "change_in_work_of_separation_eV_per_guest": {"r²SCAN": -0.76, "PBEsol": -0.77, "RPBE": -0.76}, "at_this_coverage": {"r²SCAN": {"J_m2": -0.14, "percent_of_the_clean_work": -3.5}}, "agreement": "The methods agree on the sign. In r²SCAN, PBEsol and RPBE it lowers the work of separation of the interface. They span 0.01 eV, or 1% of the largest."}, "with_the_guest_on_the_face_of_the_other_material": {"form": "added, 1.7 Å beyond the outermost plane of the face of SiC", "r²SCAN": {"guest_to_neighbours_A": {"Si": [2.41, 2.42, 2.44], "C": [2.98, 2.99, 3.01]}, "largest_move_of_the_host_A": 0.08, "guest_Bader_charge_e": -0.12, "guest_Hirshfeld_moment_muB": 0.48, "change_in_work_function_eV": -0.38, "segregation_energy_eV": -0.67}, "PBEsol": {"guest_Hirshfeld_moment_muB": 0.48}, "RPBE": {"guest_Hirshfeld_moment_muB": 0.47}, "change_in_work_of_separation_eV_per_guest": {"r²SCAN": -0.19, "PBEsol": -0.45, "RPBE": -0.56}, "at_this_coverage": {"r²SCAN": {"J_m2": -0.04, "percent_of_the_clean_work": -0.9}}, "agreement": "The methods agree on the sign. In r²SCAN, PBEsol and RPBE it lowers the work of this parting, which isn't the easiest. They span 0.37 eV, or 66% of the largest."}, "notes_on_the_results": {"doubts": ["In r²SCAN, PBEsol and RPBE, on the faces, the cell without the guest is magnetic, and the guest can change its moments."]}}, "structure": {"about": "The lowest form at the interface, relaxed in r²SCAN, in Å, from the guest outwards. The interface is normal to z.", "cell": [[-2.729, 7.718, 0.0], [-10.914, 0.0, 0.0], [0.109, -0.55, 23.147]], "atoms": "Cu 0.00 0.00 0.00; Mo -0.76 0.80 -2.24; Si 1.54 0.40 1.94; Si -1.15 -1.12 1.93; Mo 2.39 -1.10 0.06; C -0.25 0.41 2.61; Mo -0.40 -2.75 0.03; Mo 0.30 -1.80 -2.20; Si -1.14 1.91 1.91; Mo 1.99 0.71 -2.20; Mo 2.57 1.96 0.04; Mo -3.08 -1.11 0.05; Mo -2.89 2.00 0.05; Mo -0.25 3.57 0.05; Si 1.54 -2.68 1.94; C -0.26 -2.69 2.56; C 2.47 -1.14 2.56; Mo -2.43 -1.92 -2.19; C 2.48 1.93 2.54; C -2.96 -1.15 2.58; Mo 1.19 3.30 -2.15; Mo -3.46 0.73 -2.15; Mo 3.03 -1.92 -2.18; Mo -1.60 3.30 -2.16; Si 1.56 3.47 1.93; C -0.25 3.48 2.54; Si -3.86 0.40 1.98; C -2.96 1.95 2.56; Si -0.23 0.39 4.48; Mo 1.15 -0.55 -4.43; Mo -1.60 -0.52 -4.41; Si 4.29 -1.14 1.92; Mo 0.21 2.03 -4.42; Si 4.31 1.92 1.93; Si -3.91 -2.69 1.94; Si -0.23 -2.70 4.45; Mo 4.67 0.79 -2.22; Si 2.50 -1.16 4.45; C 0.70 -1.16 5.06; Mo -5.43 0.27 0.04; Si 2.50 1.93 4.44; Mo -0.67 -3.12 -4.43; C 0.69 1.94 5.06; Si -2.95 -1.16 4.46; C -2.04 0.40 5.06; Mo -2.53 2.04 -4.43; Mo 3.86 3.33 -2.17; Si -3.90 3.48 1.95; Si -0.23 3.47 4.44; Si -2.95 1.94 4.45; Mo 2.93 2.04 -4.43; Mo 2.05 -3.13 -4.43; Mo 5.10 -2.75 0.02; Mo -4.29 3.29 -2.16; C 5.22 0.39 2.56; Mo 3.86 -0.53 -4.44; C -2.04 -2.71 5.05; C 3.42 0.39 5.05; Mo -4.32 -0.54 -4.43; C 5.20 -2.70 2.55; Mo 5.75 -1.77 -2.18; Mo -3.41 -3.12 -4.43; C -2.04 3.48 5.06; C 3.42 -2.71 5.04; Mo -5.72 3.50 0.04; Mo -0.69 0.75 -6.63; Mo 0.21 -1.81 -6.63; Si 5.23 0.39 4.45; Mo 2.03 0.75 -6.65; C 3.42 3.48 5.06; C -4.76 -1.16 5.05; Si 0.71 -1.17 6.96; C -5.71 3.48 2.56; Mo -5.23 2.04 -4.44; C -4.77 1.93 5.06; Mo 4.78 -3.12 -4.44; Si -2.02 0.39 6.96; Si 0.70 1.93 6.97; Mo -2.50 -1.83 -6.65; Si 5.23 -2.70 4.44; Mo 2.96 -1.83 -6.66; Mo -3.42 0.75 -6.65; Mo 1.13 3.32 -6.65; Mo -1.59 3.32 -6.66; C -1.11 -1.16 7.53; Si -2.02 -2.71 6.96; C 1.64 0.39 7.56; Si 3.44 0.39 6.95; C -1.12 1.94 7.59; Si -5.69 3.47 4.45; Si -2.03 3.48 6.97; Mo 4.76 0.75 -6.63; Si 3.44 -2.71 6.95; C 1.64 -2.71 7.58; Mo 3.86 3.33 -6.66; C -3.82 0.39 7.56; C 1.62 3.46 7.58; Si -4.75 -1.17 6.96; Si 3.43 3.48 6.97; Mo -4.33 3.32 -6.65; Si -4.76 1.93 6.97; C 4.34 -1.16 7.53; C -3.82 -2.71 7.58; Mo 5.68 -1.81 -6.64; Mo 1.14 -0.52 -8.86; C 4.34 1.94 7.59; Mo -1.62 -0.54 -8.87; Mo 0.23 2.05 -8.90; C -3.84 3.46 7.58; Mo -2.50 2.04 -8.86; Mo -0.71 -3.11 -8.91; Si -1.09 -1.16 9.43; Mo 2.96 2.04 -8.86; Si 1.61 0.37 9.45; Mo 2.02 -3.09 -8.87; Mo 3.83 -0.54 -8.87; Si -1.08 1.90 9.51; Mo -4.32 -0.53 -8.86; C -0.18 0.36 9.96; Mo -3.44 -3.09 -8.87; Si 1.63 -2.69 9.50; Si -3.85 0.37 9.45; Si 1.65 3.48 9.49; C -0.18 -2.69 9.99; Si 4.37 -1.16 9.43; C 2.58 -1.15 10.08; Mo -5.22 2.05 -8.90; C -2.88 -1.15 10.08; Mo 4.74 -3.11 -8.91; Si -3.83 -2.69 9.50; Si 4.38 1.90 9.51; C 2.53 1.92 10.21; C -0.16 3.48 10.18; C -2.93 1.92 10.21; Si -3.81 3.48 9.49; Mo -0.64 0.77 -11.05; Mo 0.13 -1.82 -11.04; C 5.28 0.36 9.96; Mo 2.13 0.77 -11.11; Mo 1.11 3.32 -11.04; Mo -2.62 -1.80 -11.15; C 5.28 -2.69 9.99; Mo -3.33 0.77 -11.11; Mo 2.84 -1.80 -11.15; Mo -1.59 3.33 -11.09; Mo 4.82 0.77 -11.05; C -5.62 3.48 10.18; Mo 3.87 3.33 -11.09; Mo -4.35 3.32 -11.04; Mo 5.59 -1.82 -11.04"}, "run_times": ["relaxations with the learned potential PET-MAD, which propose the guest's sites, 3 runs (128 to 150 atoms): 79 to 229 s each on 16 vCPUs (AMD EPYC, Intel Xeon).", "r²SCAN relaxation, 17 runs (128 to 151 atoms): 177 to 815 s each on 8 vCPUs (AMD EPYC, Intel Xeon).", "r²SCAN single point, with a search for lower electronic states, in the DFT code, 5 runs (128 to 150 atoms): 340 to 918 s each on 16 vCPUs (AMD EPYC, AMD EPYC 9755, Intel Xeon).", "r²SCAN single point, with a search for lower electronic states, in the DFT code, 11 runs (128 to 151 atoms): 33 to 89 s each on one H100.", "PBEsol stresses of the perfect crystal, for its lattice, in the DFT code (1 atoms): 5 s on 16 vCPUs (AMD EPYC).", "PBEsol single point, with a search for lower electronic states, in the DFT code, 2 runs (128 to 150 atoms): 390 to 649 s each on 16 vCPUs (Intel Xeon).", "PBEsol single point, with a search for lower electronic states, in the DFT code, 3 runs (128 to 150 atoms): 18 to 75 s each on one H200.", "RPBE stresses of the perfect crystal, for its lattice, in the DFT code (1 atoms): 4 s on 16 vCPUs (AMD EPYC).", "RPBE single point, with a search for lower electronic states, in the DFT code, 2 runs (128 to 150 atoms): 255 to 294 s each on 16 vCPUs (Intel Xeon).", "RPBE single point, with a search for lower electronic states, in the DFT code, 3 runs (128 to 150 atoms): 19 to 63 s each on one H200.", "r²SCAN relaxation, 2 runs (150 atoms): 17 to 28 s each on one H200.", "r²SCAN relaxation, 4 runs (150 to 151 atoms): 549 to 3,274 s each on 16 vCPUs (AMD EPYC, Intel Xeon).", "r²SCAN relaxation, 8 runs (150 to 151 atoms): 22 to 37 s each on one H100.", "r²SCAN single point, with a search for lower electronic states, in the DFT code, 2 runs (150 atoms): 82 to 99 s each on one H200.", "PBEsol single point, with a search for lower electronic states, in the DFT code, 3 runs (150 to 151 atoms): 57 to 105 s each on one H100.", "RPBE single point, with a search for lower electronic states, in the DFT code, 3 runs (150 to 151 atoms): 58 to 74 s each on one H100."]}